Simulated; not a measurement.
{"formula": "C5H6N2O2", "space_group": "Ibam", "property": "band gap", "method": {"name": "HSE06, without phonons or spin–orbit coupling, but for the values that name the coupling", "program": "dft", "known_error": "In our tests on crystals of molecules or rare-gas atoms, HSE06's gap was 2 to 4.6 eV narrower than our G₀W₀'s and 3.8 narrower than one measured band gap, though 0.3 above one edge of absorption."}, "notes": ["HSE06's band edges were sought on its k-mesh, at points where the ground state's bands lie at or near their edges, and where its own levels pointed to a narrower gap. So a place that symmetry doesn't fix is usually taken from those bands, and is only rough.", "Coordinates of k are in the reciprocal axes of the conventional cell."], "values": {"band_gap_eV": 4.46, "gap_type": "indirect, but nearly direct", "valence_top_at": "near k = (0, 0.46, 0)", "conduction_bottom_at": "zone-boundary point k = (1, 0, 0)", "least_direct_gap_eV": 4.48, "least_direct_gap_at": "near k = (0, 0.33, 0)", "band_gap_with_spin_orbit_eV": 4.46}, "structure": {"cell": {"a": 13.096, "b": 13.076, "c": 6}, "sites": [["C", "8j", 0.0378, 0.2319, 0], ["C", "8j", 0.1212, 0.397, 0], ["C", "8j", 0.1384, 0.0729, 0], ["C", "8j", 0.2201, 0.2378, 0], ["C", "8j", 0.2286, 0.1345, 0], ["H", "8j", 0.0202, 0.9129, 0], ["H", "8j", 0.1985, 0.4276, 0], ["H", "8j", 0.1967, 0.5998, 0], ["H", "8j", 0.2133, 0.7869, 0], ["H", "16k", 0.0798, 0.4219, 0.1481], ["O", "8j", 0.0455, 0.7253, 0], ["O", "8j", 0.1359, 0.978, 0], ["N", "8j", 0.048, 0.1277, 0], ["N", "8j", 0.1283, 0.2861, 0]], "relaxed_in": "r²SCAN+rVV10", "starting_structure": "a measured one from the Crystallography Open Database"}, "ground_state": {"method": "r²SCAN+rVV10", "program": "dft", "energy_above_hull_meV_per_atom": 155, "band_gap_eV": 3.64, "magnetic_order": "none"}, "notes_on_the_results": {"notes": ["At their nearest, the two edges' k-points lie 0.26 Å⁻¹ apart.", "Spin–orbit coupling doesn't change the gap in r²SCAN on this structure, and so is taken not to change HSE06's.", "The remaining notes are on the crystal's structure and ground state.", "Its volume ends 5% smaller than in the measured structure from which it began. The calculation leaves out thermal and zero-point expansion."]}, "run_times": {"this_property": ["HSE06 single point with band energies (60 atoms, 20 k-points, bands at 7 k-points): 2.1 min on 16 vCPUs (AMD EPYC 7R32).", "r²SCAN single point, 2 runs (60 atoms): 12 s (24 k-points) and 20 s (81 k-points) on 4 vCPUs.", "r²SCAN single point with band energies (60 atoms, 24 k-points, bands at 50 k-points): 27 s on 4 vCPUs (Intel Xeon 6975P-C).", "r²SCAN single point with band energies (60 atoms, 24 k-points, bands at 41 k-points): 18 s on 16 vCPUs (AMD EPYC).", "r²SCAN+SOC single point with band energies (60 atoms, 24 k-points, with a search for the band edges over many further k-points): 14 s on 16 vCPUs (AMD EPYC).", "Together these used 46 vCPU-minutes.", "Of these, the runs added for a study of the band edges with spin–orbit coupling (methods run: r²SCAN, r²SCAN+SOC) used 12 vCPU-minutes.", "A calculation may also rest on runs that weren't added for it."]}}